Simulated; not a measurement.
{"formula": "Sc2Zr", "space_group": "C2/c", "property": "plasma frequency and Fermi velocity", "method": {"name": "r²SCAN", "program": "The DFT code and BoltzTraP2 26.3.1", "known_error": "In our tests on 28 metals, its plasma frequencies missed the measured ones by 13% in the median and were mostly too high, most of all in the magnets Fe and FeSn, at 1.7 and 2.6 times the measured."}, "notes": ["BoltzTraP2 interpolated the bands from 2904 irreducible k-points. The sums over the Fermi surface are at 300 K, without spin–orbit coupling. The plasma frequency is Drude's, unscreened. All electrons are taken to have one mean free path λ, which isn't calculated. Correlations that make electrons heavier are left out.", "These are the figures of the magnetic order that is given, and can change much with that order."], "caution": "The crystal's structure or ground state is in some doubt; see the notes after the results.", "structure": {"cell": {"a": 9.873, "b": 5.731, "c": 6.059, "beta": 122.26}, "sites": [["Sc", "8f", 0.1657, 0.0869, 0.2383], ["Zr", "4e", 0, 0.5766, 0.25]], "relaxed_in": "r²SCAN", "starting_structure": "a calculated one from the Open Quantum Materials Database"}, "values": {"plasma_frequency_eV": 1.76, "rms_fermi_velocity_1e5_m_per_s": 1.67, "resistivity_times_mean_free_path_1e-16_ohm_m2": 29.8, "lowest_plasma_frequency_eV": 1.62, "highest_plasma_frequency_eV": 1.97, "resistivity_times_mean_free_path_along_best_axis_1e-16_ohm_m2": 24.2, "resistivity_times_mean_free_path_along_worst_axis_1e-16_ohm_m2": 34.5}, "ground_state": {"method": "r²SCAN", "program": "dft", "energy_above_hull_meV_per_atom": 18, "magnetic_order": "antiferromagnetic", "kind_of_order_is_decided_in_this_method": false}, "notes_on_the_results": {"notes": ["The plasma frequency is 1.97 eV at 19° from the normal to the ab plane, 1.68 at 19° from a and 1.62 along b, with a root mean square of 1.76. On their own k-mesh, these sums have 1.03 states per eV and atom at the Fermi level.", "The resistivity times λ is 24.2 × 10⁻¹⁶ Ω m² at 14° from the normal to the ab plane, 32.8 at 14° from a and 34.5 along b, with a harmonic mean of 29.8.", "The remaining notes are on the crystal's structure and ground state.", "Another structure of this formula, one from the Materials Project in space group C2/m, lies 13 meV per atom below the crystal.", "The magnetic order is undecided, since the lowest states are too close to rank with confidence. DFT often gives a metal weak moments that the real one lacks, so this one's may not be real."]}, "run_times": {"this_property": ["r²SCAN single point with band energies, 9 runs (6 atoms, 648 k-points, spin-polarised): from 42 s (bands at 150 k-points) to 71 s (bands at 968 k-points) on 16 vCPUs (AMD EPYC), summing to 7.9 min.", "BoltzTraP2, band interpolation and Boltzmann transport, 4 runs (6 atoms, 12 bands): from 6 s (150 irreducible k-points) to 47 s (2,904 irreducible k-points) on 4 vCPUs (AMD EPYC), summing to 67 s.", "Together these used 2.2 vCPU-hours."]}}